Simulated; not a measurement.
{"what": "The least recoil energy that knocks SiCl off a surface, as in sputtering and in the ion step of plasma atomic layer etching", "surface": "Si(111), with one Cl on each top Si atom", "kick": "It's given to the group SiCl, led by its Si, 50° from the outward normal, towards one azimuth that was drawn at random from those with no atom straight ahead. All its atoms get the same velocity, whereas a real collision usually hits one. Of a recoil of the Si alone, only 44% would be the motion of the group as a whole, so its threshold could be quite different.", "series": "Other records change the material, its ending, the modifier, its coverage, the kicked atoms or the angle.", "method": "Born–Oppenheimer molecular dynamics in plane-wave PAW DFT, with r²SCAN in VASP, a cutoff of 400 eV and no dipole correction. It has a shifted 2×2 mesh, Gaussian smearing of 0.08 eV, whose free energy it follows, and the PAW files Cl, H and Si.", "search": "The kicked atoms are given one common velocity, and the rest start still, at 0 K. Velocity Verlet moves them on VASP's forces, with no thermostat and a time step that keeps each move under about 0.1 Å. As bonds stretch, the electrons are solved again from spin-polarised starts, and a lower state is taken. A trial near the threshold then goes back to about where that state became the lower. The energy that it still gains is added to the outward motion of the kicked atoms and their ligands. A trial ends once the leading atom has turned back, or has come clear, with whatever it carries, by 2.5 Å more than the covalent radii's sum and at least 4 Å, or by 0.8 Å less once it's over the whole slab and pulled by under 0.2 eV/Å. One that does neither in 1.6 ps or 700 steps, or that nears the slab's next image, counts as not leaving. One that is clear counts as leaving if it has energy to spare. That is its kinetic energy along the normal, less the binding that remains and the numerical drift of the total energy, of which a hot molecule, or one with atoms that weren't kicked, is charged only its rise's share. The binding comes from the slab and the fragment calculated apart, each neutral and as it stands. Kicks are tried until one that takes it off and one that doesn't lie within 6%. That assumes that a stronger kick never does less, which can fail where the atom runs into others or can take them with it. Where that seemed likely, a weaker kick was tried too.", "limits": "This is one site and one direction, and counts only the first flight. What leaves is taken to be neutral, and the electrons stay in their lowest state that was found. Their total spin is free to change, which a real flight may be too quick for, and would then cost more. There are no vibrations, which would spread the threshold, and no spin–orbit coupling, which would lower it for a heavy open-shell atom. It isn't the ion energy at which sputtering begins, since an ion passes on only part of its energy, and that has to be turned outwards.", "check_against_measurements": "Three thresholds in r²SCAN were checked against electron-beam damage. A threshold's largest part is the energy to free an atom, which was checked by 24 elements' cohesive energies, without zero-point or spin–orbit terms. In r²SCAN those are a mean of 0.36 eV (6%) off, and the differences between elements 0.51 eV (25%), of which 94% have the right sign. The three thresholds meet the marks that were set beforehand, but those differences miss theirs, of 20%, so a comparison between elemental solids is rough. Si's own cohesive energy is 4.67 eV, 0.2% over its sublimation enthalpy at 298 K (CODATA, 1989). Its bonds to other elements weren't checked.", "slab": "Cl₉H₉Si₅₄, over 115 Å². The slab was cut from the bulk crystal, with 3 bilayers and an H-capped back. The lowest bilayer and its H are held. Its lattice is r²SCAN+rVV10's, from our DFT code. Its free atoms were relaxed in r²SCAN in VASP, to a largest force of 0.03 eV/Å.", "threshold_in_r²SCAN": {"eV": 8.36, "between_eV": [8.352, 8.811], "found": "where the spare energy vanishes, by interpolation", "the_Si_leaves_just_above_it_as": "SiCl", "ratio_to_the_frozen_removal_energy": 1.36}, "the_kicked_atoms": {"about": "In r²SCAN, before the kick. Bonds are judged by distance, up to 1.25 times the covalent radii's sum, but none is counted between a compound's cations, and only one for an H on a non-metal. Bader's charges scatter by about 0.1 e between like atoms, and divide a bond between the host's own atoms unreliably.", "kicked_mass_Da": 63.5, "depth_of_the_Si_under_the_highest_atom_Å": 2.06, "bonds_to_the_rest_Å": {"Si–Si": [2.35, 2.35, 2.35]}, "bonds_within_the_group_Å": {"Si–Cl": [2.06]}, "in_the_way": "Going straight, a kicked Si would pass 1.78 Å from Cl 64. They're 4.36 Å apart at rest, and their covalent radii sum to 2.13. So it probably has to squeeze past, and the threshold may not be a measure of its bonds alone.", "Bader_charges_e": {"the_kicked_Si": 0.76, "the_whole_group": 0.04, "mean_of_the_atoms_that_hold_it": {"Si": 0.01}}, "the_slab's_gap_on_these_k_points_eV": 1.36}, "frozen_removal_energy": {"about": "The energy to take the kicked atoms far away with every atom frozen, theirs and the slab's, as single points on the r²SCAN structure. The slab and the free atoms are each neutral, and each the lowest that a few starting spins led to. The other methods start from r²SCAN's electronic states, and only rVV10 has long-range dispersion. Nothing relaxes, so it's more than a desorption energy.", "eV": {"r²SCAN": 6.14, "r²SCAN+rVV10": 6.44, "PBEsol": 5.94, "RPBE": 5.08, "HSE06": 6.22}, "the_methods": "agree that it costs energy", "spread_eV": 1.36, "spread_%_of_r²SCAN's": 22.2, "moments_in_r²SCAN_μB": {"free SiCl": 1, "the slab that is left": 0.0}, "note": "A level of the slab's is partly filled, by the smearing or at only some k-points, so its moment isn't an isolated vacancy's."}, "trials_in_r²SCAN": [{"kick_eV": 8.352, "outcome": "SiCl comes clear, but would fall back", "after_fs": 298, "steps_calculated": 90, "highest_rise_of_the_group's_centre_Å": 4.53, "kinetic_energy_along_the_normal_eV": 0.26, "binding_that_remains_eV": 0.23, "spare_eV": -0.01, "gained_by_changes_of_spin_state_eV": 0.01, "drift_of_the_total_energy_%_of_the_kick": 0.9}, {"kick_eV": 8.811, "outcome": "SiCl leaves", "after_fs": 274, "steps_calculated": 90, "highest_rise_of_the_group's_centre_Å": 4.93, "kinetic_energy_along_the_normal_eV": 0.59, "binding_that_remains_eV": 0.16, "spare_eV": 0.37, "gained_by_changes_of_spin_state_eV": 0.04, "drift_of_the_total_energy_%_of_the_kick": 1.2}, {"kick_eV": 9.813, "outcome": "SiCl leaves", "after_fs": 234, "steps_calculated": 92, "highest_rise_of_the_group's_centre_Å": 5.09, "kinetic_energy_along_the_normal_eV": 0.95, "binding_that_remains_eV": 0.18, "spare_eV": 0.73, "gained_by_changes_of_spin_state_eV": 0.01, "drift_of_the_total_energy_%_of_the_kick": 0.6}, {"kick_eV": 13.84, "outcome": "SiCl leaves", "after_fs": 144, "steps_calculated": 83, "highest_rise_of_the_group's_centre_Å": 4.84, "kinetic_energy_along_the_normal_eV": 2.68, "binding_that_remains_eV": 0.21, "spare_eV": 2.44, "gained_by_changes_of_spin_state_eV": 0.04, "drift_of_the_total_energy_%_of_the_kick": 0.4}], "the_slowest_flight_that_left": {"about": "In r²SCAN, after the kick of 8.811 eV. The rise, the kinetic energy and the pull are along the normal, for the centre of mass of the kicked atoms with any ligands that hung on them, less any that have broken away. Their moment is that within the PAW spheres, which hold only part of it.", "columns": ["fs", "rise_Å", "kinetic_energy_eV", "the_cell's_potential_energy_eV", "pull_back_eV_per_Å", "moment_μB"], "rows": [[17.11, 0.55, 2.92, 1.82, 2.31, 0.0], [34.51, 1.01, 1.78, 3.98, 2.18, 0.0], [60.19, 1.53, 1.19, 5.56, 0.33, 0.0], [85.96, 2.01, 1.15, 5.97, -0.13, 0.0], [114.43, 2.55, 1.13, 6.29, 0.43, 0.0], [142.21, 3.03, 0.84, 6.27, 0.62, 0.0], [175.3, 3.53, 0.73, 6.69, 0.1, 0.02], [210.76, 4.05, 0.67, 6.89, 0.12, 0.16], [243.68, 4.51, 0.64, 6.58, 0.05, 0.22]], "hardest_pull_eV_per_Å": 2.62, "at_a_rise_of_Å": 0.76, "as_SiCl_comes_clear": {"angle_from_the_normal_deg": 42, "kinetic_energy_of_its_sideways_motion_eV": 0.47, "kinetic_energy_of_its_rotation_and_vibration_eV": 0.24, "kinetic_energy_of_the_slab_eV": 0.56, "largest_move_of_an_atom_of_the_slab_Å": 0.62}}, "tests_of_the_method": {"The frozen removal energy in r²SCAN on a Γ-centred 3×3 mesh": {"eV": 6.14, "difference_eV": 0.0, "difference_%": 0.0}}, "structure": {"about": "In Å, with atoms counted from 0.", "cell": [[11.531, 0.0, 0.0], [-5.766, 9.986, 0.0], [0.0, 0.0, 24.6]], "symbols": ["Si", "Si", "Si", "Si", "Si", "Si", "Si", "Si", "Si", "Si", "Si", "Si", "Si", "Si", "Si", "Si", "Si", "Si", "Si", "Si", "Si", "Si", "Si", "Si", "Si", "Si", "Si", "Si", "Si", "Si", "Si", "Si", "Si", "Si", "Si", "Si", "Si", "Si", "Si", "Si", "Si", "Si", "Si", "Si", "Si", "Si", "Si", "Si", "Si", "Si", "Si", "Si", "Si", "Si", "H", "H", "H", "H", "H", "H", "H", "H", "H", "Cl", "Cl", "Cl", "Cl", "Cl", "Cl", "Cl", "Cl", "Cl"], "positions": [[1.922, 7.767, 3.495], [5.766, 1.11, 3.495], [3.844, 4.438, 3.495], [5.766, 7.767, 3.495], [9.609, 1.11, 3.495], [7.687, 4.438, 3.495], [-1.922, 7.767, 3.495], [1.922, 1.11, 3.495], [0.0, 4.438, 3.495], [0.0, 6.658, 4.28], [3.844, 0.0, 4.28], [1.922, 3.329, 4.28], [3.844, 6.658, 4.28], [7.687, 0.0, 4.28], [5.766, 3.329, 4.28], [-3.844, 6.658, 4.28], [0.0, 0.0, 4.28], [-1.922, 3.329, 4.28], [3.844, 6.658, 6.628], [7.688, 0.0, 6.628], [5.766, 3.329, 6.628], [-3.843, 6.658, 6.628], [0.0, 0.0, 6.628], [-1.922, 3.329, 6.628], [0.0, 6.658, 6.628], [3.844, 0.0, 6.628], [1.922, 3.329, 6.628], [1.923, 5.548, 7.415], [0.001, 8.876, 7.415], [3.844, 2.219, 7.415], [5.766, 5.548, 7.415], [3.844, 8.876, 7.415], [7.688, 2.219, 7.415], [-1.921, 5.548, 7.415], [-3.843, 8.876, 7.415], [0.001, 2.219, 7.415], [5.766, 5.548, 9.77], [3.844, 8.877, 9.77], [7.688, 2.22, 9.77], [-1.921, 5.548, 9.77], [-3.843, 8.877, 9.77], [0.001, 2.22, 9.77], [1.922, 5.548, 9.77], [0.0, 8.877, 9.77], [3.844, 2.219, 9.77], [3.845, 4.438, 10.541], [1.923, 7.767, 10.541], [5.767, 1.11, 10.541], [7.688, 4.438, 10.541], [5.766, 7.767, 10.541], [9.61, 1.11, 10.541], [0.001, 4.438, 10.54], [-1.921, 7.767, 10.541], [1.923, 1.11, 10.541], [1.922, 7.767, 2.0], [5.765, 1.11, 2.0], [3.843, 4.438, 2.0], [5.765, 7.767, 2.0], [9.609, 1.11, 2.0], [7.687, 4.438, 2.0], [-1.922, 7.767, 2.0], [1.922, 1.11, 2.0], [0.0, 4.438, 2.0], [3.846, 4.438, 12.603], [1.924, 7.768, 12.602], [5.767, 1.11, 12.602], [7.689, 4.438, 12.603], [5.766, 7.767, 12.603], [9.61, 1.109, 12.602], [0.002, 4.438, 12.602], [-1.92, 7.767, 12.603], [1.924, 1.109, 12.602]], "held_atoms": [0, 1, 2, 3, 4, 5, 6, 7, 8, 9, 10, 11, 12, 13, 14, 15, 16, 17, 54, 55, 56, 57, 58, 59, 60, 61, 62], "kicked_atoms": [45, 63], "direction_of_the_kick": [-0.059, 0.764, 0.643], "moves_of_over_0.2_Å_by_the_end_of_the_trial_at_8.811_eV": {"Si 23": [-0.01, 0.25, -0.05], "Si 30": [-0.07, 0.14, 0.13], "Si 32": [0.0, 0.2, -0.09], "Si 33": [-0.01, 0.28, -0.09], "Si 35": [-0.03, 0.2, -0.1], "Si 36": [-0.34, 0.03, 0.13], "Si 39": [-0.06, 0.14, -0.13], "Si 42": [0.04, 0.21, 0.06], "Si 44": [0.01, 0.13, -0.22], "Si 45": [0.0, 3.72, 5.35], "Si 46": [-0.08, 0.23, 0.02], "Si 47": [-0.03, 0.26, -0.03], "Si 48": [-0.13, 0.19, -0.16], "Si 51": [-0.02, 0.18, -0.12], "Si 53": [0.05, 0.25, -0.05], "Cl 63": [-0.01, 5.52, 4.59], "Cl 65": [-0.17, 0.6, -0.05], "Cl 66": [-0.07, 0.36, -0.15], "Cl 69": [0.02, 0.38, -0.13], "Cl 70": [-0.06, 0.38, 0.05], "Cl 71": [0.08, 0.52, -0.06]}}, "run_times": ["r²SCAN relaxation in VASP (72 atoms): 329 s on 32 vCPUs (AMD EPYC).", "single point in VASP (r²SCAN), 8 runs (70 to 72 atoms): 76 to 1,185 s each on 32 vCPUs (AMD EPYC, Intel Xeon).", "single points of a free atom or molecule in VASP, in several spin states (r²SCAN), 5 runs (2 atoms): 37 to 125 s each on 16 vCPUs (AMD EPYC).", "a leg of a r²SCAN trajectory in VASP, 10 runs (72 atoms): 1,460 to 5,060 s each on 32 vCPUs (AMD EPYC, Intel Xeon).", "single points in VASP (r²SCAN, r²SCAN+rVV10, PBEsol, RPBE), 2 runs (70 to 72 atoms): 142 to 174 s each on 32 vCPUs (AMD EPYC).", "single points of a free atom or molecule in VASP, in several spin states (r²SCAN, r²SCAN+rVV10, PBEsol, RPBE) (2 atoms): 394 s on 16 vCPUs (AMD EPYC).", "r²SCAN single point in VASP, with Bader's charges by critic2 (72 atoms): 129 s on 32 vCPUs (AMD EPYC).", "single points in VASP (r²SCAN, HSE06), 2 runs (70 to 72 atoms): 853 to 1,057 s each on 32 vCPUs (AMD EPYC).", "single points of a free atom or molecule in VASP, in several spin states (r²SCAN, HSE06) (2 atoms): 87 s on 16 vCPUs (AMD EPYC)."]}